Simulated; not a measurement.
{"formula": "MgZnSe2", "space_group": "Pmc2_1", "property": "large polarons", "method": {"name": "r²SCAN+rVV10, by Fröhlich's model and Feynman's solution of it, from the band masses, the Born charges and the vibrations at Γ, with the response to a field in r²SCAN", "program": "dft", "known_error": "In our tests on six simple semiconductors and halides, the electrons' coupling lay within 20% of the value that follows from measurements in five (listed by Devreese, arXiv:cond-mat/0004497) and was half of it in CuCl (whose measured phonon we took from memory), and holes, edges of d or f bands and compounds of Pb, Bi or Po weren't tested."}, "notes": ["Spin–orbit coupling is left out. Where an edge is made of the levels of Se, other than s levels, it can change that carrier's mass severalfold, and the other values change with the mass.", "Masses are in electron masses, at the polar phonons' energy from each band edge, and α is the Fröhlich coupling. The model leaves out short-range forces, which can trap a carrier whatever its α.", "The remaining notes are on the crystal's structure and ground state.", "The gap in r²SCAN+rVV10 is typically 20 to 30% too narrow, by our tests."], "values": {"electron_frohlich_coupling": 0.555, "electron_polaron_binding_meV": 20, "electron_polaron_mass_m_e": 0.19, "hole_frohlich_coupling": 1.43, "hole_polaron_binding_meV": 52, "hole_polaron_mass_m_e": 1.7, "mean_longitudinal_polar_phonon_meV": 36}, "structure": {"cell": {"a": 4.081, "b": 7.11, "c": 6.685}, "sites": [["Mg", "2a", 0, 0.1706, 0], ["Zn", "2b", 0.5, 0.3363, 0.4994], ["Se", "2a", 0, 0.1738, 0.3841], ["Se", "2b", 0.5, 0.3436, 0.8662]], "relaxed_in": "r²SCAN+rVV10", "starting_structure": "a calculated one from the Alexandria database"}, "ground_state": {"method": "r²SCAN+rVV10", "program": "dft", "energy_above_hull_meV_per_atom": 27, "magnetic_order": "none"}, "notes_on_the_results": {"notes": ["ε∞ is 5.16 and ε₀ is 7.90, and 1/ε∞ − 1/ε₀, as a mean over directions, is 0.0672. The longitudinal polar modes that screen most lie between 27 and 41 meV.", "Electrons, at Γ: the conductivity mass is 0.18, and α uses ⟨√m⟩² = 0.18. Summed over the polar modes, α is 0.55, and with a mean phonon of 36 meV the length √(ħ/2mω) is 24.7 Å. The polaron is bound by 19.9 meV, and its mass is 0.19.", "Holes, at Γ: the conductivity mass is 1.3, and α uses ⟨√m⟩² = 1.2, over 3 bands. Summed over the polar modes, α is 1.43, and with a mean phonon of 36 meV the length √(ħ/2mω) is 9.6 Å. The polaron is bound by 51.9 meV, and its mass is 1.7. By direction and band, the masses run from about 0.16 to 2.5 or more, so one mass stands for them only roughly."]}, "run_times": {"this_property": ["r²SCAN+rVV10 finite-difference Γ-point phonons with their ground state (8 atoms, 90 k-points): 51 s on 16 vCPUs (AMD EPYC).", "r²SCAN DFPT permittivity and Born charges with their ground state (8 atoms, 90 k-points, further k-points of its own for the field's response): 32 s on 16 vCPUs (AMD EPYC).", "r²SCAN+rVV10 single point with band energies (8 atoms, 54 k-points, bands at 56 k-points): 15 s on 4 vCPUs (AMD EPYC).", "Together these used 23 vCPU-minutes."]}}